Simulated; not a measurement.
{"formula": "CsHf2(AsO4)3", "space_group": "R-3c", "property": "relaxed structure and formation energy", "method": {"name": "r²SCAN", "program": "dft", "known_error": "On oxides and halides in our tests, it missed measured formation enthalpies by 0.07 eV per atom and volumes by 1% on average. Its competing phases and elements may have used any of our builds. Put on one zero, their energies agreed within 0.13 meV per atom in nine of ten, but about one magnetic run in fifty ended in another state."}, "notes": ["A learned potential took the relaxation's first steps, and DFT finished it. No distortion of lower symmetry was looked for, except any that an order of spins or orbitals brings, so the crystal may be unstable against one.", "The values with spin–orbit coupling rest on a further run, with no atom moved. All the others leave it out.", "The hull is built from a list of measured and predicted phases of these elements, in the same method. Most of those were relaxed by a learned potential and then loosely by DFT, which in a few left the potential's cell as it was.", "In our tests the cohesive energies of 22 transition metals missed by 0.4 eV per atom on average, and a compound carries its elements' errors in proportion.", "A label such as O1 counts that element's sites, in the structure's order.", "The formation energy is relative to bcc Cs, hcp Hf, black As (not its usual form) and O₂ molecules.", "Our list of phases has no other structure of this formula, so none was compared.", "The gap in r²SCAN is typically 20 to 30% too narrow, by our tests."], "structure": {"cell": {"a": 8.869, "c": 25.742}, "sites": [["Cs", "6b", 0, 0, 0], ["Hf", "12c", 0, 0, 0.1514], ["As", "18e", 0.2763, 0, 0.25], ["O", "36f", 0.0317, 0.1993, 0.8964], ["O", "36f", 0.0751, 0.2136, 0.1995]], "relaxed_in": "r²SCAN", "before_relaxation": {"source": "a calculated one from the Materials Cloud three-dimensional crystals database, as copied in the data set Massive Atomic Diversity", "space_group": "R-3c", "cell": {"a": 8.926, "c": 25.709}, "sites": [["Cs", "6b", 0, 0, 0], ["Hf", "12c", 0, 0, 0.1507], ["As", "18e", 0.2749, 0, 0.25], ["O", "36f", 0.033, 0.197, 0.897], ["O", "36f", 0.0767, 0.2129, 0.1981]]}}, "values": {"formation_energy_eV_per_atom": -2.316, "energy_above_hull_meV_per_atom": 0, "cohesive_energy_eV_per_atom": 5.43, "band_gap_eV": 5.27, "gap_is_direct": true, "least_direct_gap_eV": 5.27, "density_g_per_cm3": 5.15, "volume_Å3_per_atom": 16.24, "magnetic_order": "none", "formation_energy_with_spin_orbit_eV_per_atom": -2.313, "band_gap_with_spin_orbit_eV": 5.27, "least_direct_gap_with_spin_orbit_eV": 5.27, "dimensions_of_bonding": 3, "is_polar": false, "nearest_neighbours_Å": {"As–O": 1.68, "Hf–O": 2.06, "Cs–O": 3.13}, "neighbours": {"Cs": "12 O (6 at 3.13 and 6 at 3.59 Å) [6 more O at 4.29 Å]", "Hf": "6 O (3 at 2.06 and 3 at 2.07 Å) [HfO₆ octahedron, angles 86 to 99°]", "As": "4 O at 1.68 Å [AsO₄ tetrahedron, angles 106 to 116°]", "O1": "1 As at 1.68 Å, 1 Hf at 2.06 Å (As–O–Hf 161°) and 1 Cs at 3.13 Å", "O2": "1 As at 1.68 Å, 1 Hf at 2.07 Å (As–O–Hf 140°) and 1 Cs at 3.59 Å"}, "shortest_distances_of_other_pairs_Å": {"Cs–As": 3.88, "Cs–Hf": 3.9}, "lowest_mixture_of_other_formulas": [{"formula": "HfAs2O7", "space_group": "P2_1/c", "share_of_atoms": 0.556, "formation_energy_eV_per_atom": -2.077, "structure_is_by_analogy": true}, {"formula": "CsHfO(AsO4)", "space_group": "Pna2_1", "share_of_atoms": 0.444, "formation_energy_eV_per_atom": -2.517, "structure_is_by_analogy": true}], "energy_above_that_mixture_meV_per_atom": -43}, "notes_on_the_results": {"notes": ["Through its 6 O, Hf shares corners with 6 As. Through its 4 O, As shares corners with 4 Hf. That count leaves out Cs.", "The relaxed crystal is itself among the listed phases, one built by analogy with a form of CsZr₂As₃O₁₂.", "No moments survive from a start with parallel spins.", "The band gap is direct, at Γ."]}, "run_times": {"relaxation_and_ground_state": ["The learned potential PET-MAD, first guess at the structure, which DFT may not use (36 atoms): 20 s on 4 vCPUs (Intel Xeon).", "r²SCAN single point, 3 runs (36 atoms): from 14 s (16 k-points) to 28 s (108 k-points) on 4 vCPUs, summing to 69 s.", "r²SCAN relaxation (36 atoms, 16 k-points, 6 steps): 38 s on 4 vCPUs (Intel Xeon Platinum 8124M).", "r²SCAN single point with band energies, 2 runs (36 atoms, 16 k-points): 13 s (bands at 3 k-points) and 33 s (bands at 26 k-points) on 4 vCPUs (Intel Xeon 6975P-C).", "r²SCAN+SOC single point with band energies (36 atoms, 16 k-points, bands at 10 k-points): 4 s on one H100 GPU.", "Together these used 12 vCPU-minutes and 4 s of an H100."]}}